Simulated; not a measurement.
{"formula": "BaSi4O9", "space_group": "P-6c2", "property": "point defect", "of": {"defect": "P on Si's site", "site": ["Si", "6k", 0.4544, 0.0328, 0.25]}, "method": {"name": "r²SCAN supercell at one k-point, searched from several starting structures in PBEsol, corrected for its size, and set against HSE06's band edges, with the energies of the states that are stable or nearly so from a larger supercell of 224 atoms", "program": "VASP 6.6.1, with our DFT code for the band edges and the permittivity, and pydefect 0.10.1 for the correction", "known_error": "Twenty donors' levels were 0.15 eV from measured ones on average, but the seven deeper than 0.1 eV were 0.4 off and the worst 1.4; formation energies were 0.5 eV off for Schottky and Frenkel pairs, nearly all in halides, and a like calculation of neutral oxygen vacancies was 0.8 eV off; those tests had no larger supercell."}, "notes": ["Only the nearest neighbours are listed, so longer bonds may be left out. An element's sites are numbered in the order in which the structure lists them. HSE06 often makes so wide a gap too narrow, by a few tenths of an eV or, in the widest, by over 2 eV, so levels may lie further from one edge or both than is given, and one just inside the true gap may be missed. The edges' error also passes into the formation energies of charged states, and of those with a shallow or localised carrier.", "The remaining notes are on the crystal's structure and ground state.", "The gap in r²SCAN is typically 20 to 30% too narrow, by our tests."], "values": {"host_band_gap_eV": 6.19, "stable_charges": [1, -1], "transition_levels": [{"charges": "+1/-1", "above_valence_band_eV": 4.82, "below_conduction_band_eV": 1.36}], "formation_energy_with_fermi_level_at_valence_band_top_eV": {"+1": -2.28, "-1": 7.37}, "formation_energy_with_fermi_level_in_mid_gap_eV": 0.82, "growth_for_these_energies": {"favours_the_defect": "most", "chemical_potentials_from_elements_at_0_K_eV": {"P": -0.03, "Si": -1.43}, "in_equilibrium_with": ["the phases into which the crystal would decompose, in its place", "solid SiO₂ from the Materials Project", "solid BaP₁₀ from the Materials Project", "solid Ba₃(PO₄)₂ from the Materials Project"]}}, "structure": {"cell": {"a": 6.511, "c": 9.376}, "sites": [["Ba", "2a", 0, 0, 0], ["Si", "2c", "1/3", "2/3", 0], ["Si", "6k", 0.4544, 0.0328, 0.25], ["O", "6k", 0.4024, 0.2567, 0.25], ["O", "12l", 0.1102, 0.4395, 0.107]], "relaxed_in": "r²SCAN", "starting_structure": "a calculated one from the Materials Project"}, "ground_state": {"method": "r²SCAN", "program": "our DFT code", "energy_above_hull_meV_per_atom": 9, "magnetic_order": "none"}, "notes_on_the_results": {"notes": ["Charges from +1 to −1 were calculated, in a supercell of 84 atoms whose images lie 11.3 Å apart. There, at one mean-value k-point, away from Γ, VASP relaxed 22 defect structures with PBEsol, and then, with r²SCAN, the best at each charge that the defect held. A relaxation stops, often at its first step in the second functional, once it is predicted to gain under 4 meV more in the first or 8 meV in the second, and that gain is counted. One that runs out of steps may have up to 50 meV left. The size correction (after Kumagai and Oba) uses a static permittivity of 7.6 to 8.3 by axis. Each of two sites of Si had its own search through the charges. The numbers here are for the site Si2, on which the defect costs least in r²SCAN, to within 0.05 eV, at a charge of −1.", "Aligned by the mean electrostatic potential, HSE06's valence-band top lies 0.87 eV below r²SCAN's, and its conduction-band bottom 0.32 eV above r²SCAN's, whose gap is 5.00 eV with the supercell's settings. Unless it is said below, a deep level stays put while those edges move, so its depth changes by that edge's shift.", "With r²SCAN, VASP also relaxed the states that are stable or nearly so in a larger supercell, of 224 atoms whose images lie 14.7 Å apart, and corrected them likewise. That changed their energies by 0.00 eV at +1, 0.00 eV at 0, −0.05 eV at 0 with the electron trapped and −0.01 eV at −1. The results include those changes, while the structures, the relaxation that follows a capture and any other state's energy are the first cell's. Counting from the valence-band top, the first cell alone gave (+1/−1) at 4.83 eV.", "The level (+1/−1) takes more than one electron at once (negative U), and there the charge 0 lies 0.32 eV higher with its electron self-trapped (and its self-interaction taken out).", "At a charge of +1, it has 4 O at 1.51 to 1.57 Å, where Si had 4 O at 1.60 to 1.65 Å. At a charge of −1, it has 3 O at 1.60 to 1.71 Å, where Si had 4 O at 1.60 to 1.65 Å (of which 1 O is now 2.76 Å away), and one O atom has moved 1.2 Å away from the defect's site.", "These energies put the crystal 9 meV per atom above its competing phases of other formulas, which is within the functional's error, so it is taken as level with them, which narrows the chemical potentials' range or fixes them.", "The following capture's numbers are only for information, and aren't settled, since one of its two states is never stable. At a charge of 0 the defect can capture a hole from the valence-band top, which frees 5.15 eV. The atoms then move, by 4.1 amu^½ Å in mass-weighted distance, and give 3.26 eV to phonons, so the emission peaks at 1.88 eV. Of that relaxation, 0.47 eV is the correction for the cell's size, mostly for the ions' polarisation beyond it. The motion and its forces are only those within the cell. By the forces that set off that motion, the phonons' mean energy is 70 meV, and so the Huang–Rhys factor is 47. That makes the band 1.13 eV wide at half its height in the cold, and 1.20 eV at 300 K. The two states' parabolas cross 0.27 eV up, which is the classical barrier to capture without light. Any error in HSE06's gap passes into these energies. This capture is at the level (+1/0), 5.15 eV above the valence-band top and 1.04 eV below the conduction-band bottom. That isn't among the levels above, since the state at a charge of 0 misses being stable by 0.32 eV where it comes nearest. In that state the electron traps itself. 37% of its orbital is on one P, with 50% in all on three O nearby. The P's 4 bonds to O, of 1.51 to 1.57 Å, lengthen by between 0.07 and 0.37 Å.", "The levels on the other site are only for information, and are from r²SCAN's energies in the first supercell, counted from HSE06's valence-band top. On Si1 it costs 1.21 eV more in mid-gap, and has (+1/0) at 5.30 eV; (0/−1) unsettled at 5.40 eV.", "With the Fermi level at the valence-band top, the formation energy is 2.87 eV at a charge of 0. By these runs that charge is never stable.", "O₂ is taken as no richer than at 1000 K and 1 bar, and all else is at 0 K. With the Fermi level less than 2.28 eV above the valence-band top its energy is below zero, so it would form until it had pushed the Fermi level back."]}, "run_times": {"this_property": ["Our DFT code, r²SCAN single point (28 atoms, 48 k-points): 16 s on 4 vCPUs (Intel Xeon 6975P-C).", "Our DFT code, HSE06 single point with band energies (28 atoms, 18 k-points, bands at 2 k-points): 70 s on 16 vCPUs (AMD EPYC).", "Our DFT code, r²SCAN single point with band energies (28 atoms, 75 k-points, bands at 4 k-points): 17 s on 4 vCPUs (AMD EPYC).", "Our DFT code, r²SCAN DFPT Γ-point phonons, permittivity and Born charges with their ground state (28 atoms, 48 k-points, further k-points of its own for the field's response): 5 s on one H100 GPU.", "pydefect, finite-size charge corrections, 31 runs: 2 to 3 s each on 4 vCPUs, summing to 65 s.", "Its runs, timed or not, include those on the perfect crystal, and any on an element, but not those behind its hull of competing phases."]}}